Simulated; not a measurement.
{"material": "amorphous SiO₂/largely crystalline HfO₂ with an oxide layer of 75% Pa and 25% V", "family": "dipole layers between amorphous silica and largely crystalline hafnia", "design": {"dopant": "V", "codopant": "Pa", "share": 75}, "added_cations_1e14_per_cm2": {"Pa": 5.44, "V": 1.81}, "method": "Learned potentials made this structure. NEP89 quenched the two films, and PET-MAD relaxed them, and then, with every mass set to 25 u, melted the middle of the stack at 5000 K, held it at 3200 K for 4.5 ps, cooled it to 1400 K in 9 ps and then to 100 K, and relaxed it. r²SCAN at 500 eV (PAW, Γ point, dipole correction) then relaxed it for up to 12 steps, towards 0.12 eV/Å. Atoms tagged 0 stayed where the potentials put them, and those tagged 2 moved as one body. The undoped stacks' and crystalline oxides' values were calculated beforehand in the DFT code, with the same PAW files. A threshold shift is the vacuum step of a blank, which is the same stack with a layer of HfO₂, less this stack's.", "check_against_measurements": "This method missed its check: for six elements, differences between mean shifts were 0.32 V off, where 0.25 was allowed and predicting no change gives 0.44. That supports a large change's direction, and not its size. The other quantities are unchecked. No measured shift was compared for Pa. No measured shift was compared for V.", "limits": "There is no silicon channel, gate metal or fixed charge, and the layer was put at the interface by hand. The potentials have no explicit long-range electrostatics. PET-MAD's energies favour large dipoles more than r²SCAN's do, so it probably exaggerates differences between layers. The slab's free faces can set its gap. The melt's height is fixed by an assumed volume for each oxide, which the added thickness mostly repeats.", "note": "This is one small glass. Its step scatters from glass to glass by 0.6 to 1.2 V, depending on the layer, so only the mean of many is a prediction. A state's shares are as the DFT code divides it among the atoms, and another division would give other shares.", "zero_of_the_shifts": "The blank only adds HfO₂ to HfO₂, which should shift nothing, yet its vacuum step lies 0.26 ± 0.05 V from that of the stack with no layer, for an unknown cause. So the zero of these shifts is unsure by about that much, and those from the blank were mostly more negative than the measured ones.", "threshold_shift_of_all_cells_V": {"mean": -0.267, "standard_error": 0.06, "cells": 127, "mean_from_the_stack_with_no_layer": -0.001}, "r2SCAN": {"vacuum_step_hafnia_less_silica_eV": -0.459, "slab_gap_eV": 2.051, "highest_filled_state_shares": {"O": 0.95, "Si": 0.0, "Hf": 0.05, "Pa": 0.0, "V": 0.0}, "lowest_empty_state_shares": {"O": 0.24, "Si": 0.0, "Hf": 0.02, "Pa": 0.22, "V": 0.52}, "threshold_shift_V": -1.332, "largest_force_left_eV_per_angstrom": 0.065, "dopants": {"Pa": {"effective_coordination_number": 5.66, "oxygen_bond_angstrom": 2.181, "share_of_its_oxygens_on_Si": 0.09, "share_of_its_oxygens_on_Hf": 0.84}, "V": {"effective_coordination_number": 3.81, "oxygen_bond_angstrom": 1.742, "share_of_its_oxygens_on_Si": 0.11, "share_of_its_oxygens_on_Hf": 0.67}}, "Si_O_Si_bridges": 43, "oxygens_on_one_Si": 10, "O_O_bonds": 0}, "structure_from_the_learned_potentials": {"cell_angstrom": [10.5, 10.5, 30.0], "elements": "O O Si O Si O Si O O O O Si O Si O O Si O O O O O O Si O O O O Si O O O Si Si Si O O Si O O Si O Si O O Si Si O O Si O Si Si O Si Si O O O O O O O O O O O Si O O Si Si Hf O O Hf O Hf Hf O O O O O O Hf O Hf O O O O O Hf Hf O Hf Hf O O Hf Hf O O Hf Hf Hf O O Hf O Hf O O O O O O Hf Hf O O O Hf O Hf O O O O O O O O O O O O Hf O O O Hf Hf Pa O O O O O O O O V O O O O Pa O O O O Pa O O Pa O Pa Pa V O", "tags": "1110001100010010101011111100111101111010010011000101000010111001101101012222221122122222112122221221112112112121112222121212112111211111211211211111111111111111111111111111", "positions_angstrom": [[6.411, 2.923, 10.469], [7.337, 5.236, 10.508], [0.48, 6.781, 11.026], [10.055, 2.446, 9.032], [4.059, 4.326, 6.082], [10.076, 6.903, 7.874], [2.713, 7.246, 12.654], [6.886, 0.91, 11.722], [9.13, 8.247, 5.995], [6.52, 6.773, 7.837], [8.006, 0.011, 5.927], [4.514, 8.914, 10.932], [5.602, 4.932, 6.016], [1.937, 6.441, 5.774], [1.362, 7.235, 9.765], [5.473, 0.71, 6.664], [8.485, 5.454, 11.626], [7.048, 4.171, 8.069], [3.485, 7.734, 11.305], [9.766, 10.467, 7.78], [9.069, 0.443, 10.281], [5.548, 8.188, 9.926], [3.922, 10.257, 10.156], [3.258, 1.102, 9.55], [4.832, 4.846, 9.649], [10.205, 8.145, 11.438], [3.003, 5.303, 5.236], [2.064, 6.485, 7.399], [8.405, 0.477, 11.727], [6.606, 2.99, 13.179], [1.909, 3.906, 9.523], [2.998, 5.265, 16.689], [3.913, 1.186, 6.508], [8.596, 8.148, 11.449], [6.389, 4.289, 9.621], [5.105, 9.383, 12.375], [1.482, 6.297, 12.172], [9.46, 9.825, 6.29], [8.06, 6.89, 12.292], [7.665, 1.368, 8.122], [1.809, 9.397, 6.031], [8.079, 8.036, 9.901], [6.841, 5.403, 7.013], [6.835, 9.361, 8.04], [8.267, 9.475, 12.333], [0.895, 2.681, 9.986], [6.793, 7.977, 8.896], [0.389, 10.054, 5.506], [3.007, 0.001, 5.799], [5.077, 9.636, 13.978], [3.948, 2.685, 5.79], [3.532, 3.97, 9.105], [1.074, 7.456, 8.234], [0.328, 6.162, 5.469], [9.141, 1.09, 8.796], [9.542, 6.713, 6.347], [1.523, 1.204, 13.388], [3.537, 4.511, 7.563], [4.012, 2.533, 9.747], [4.458, 1.941, 12.279], [9.866, 5.645, 10.754], [3.166, 1.264, 7.954], [1.465, 8.93, 7.594], [0.439, 2.898, 11.53], [2.174, 8.616, 13.326], [2.218, 7.992, 5.269], [9.358, 1.24, 12.842], [5.998, 2.251, 11.882], [8.254, 5.712, 6.234], [1.729, 1.275, 10.059], [6.946, 0.243, 7.17], [0.254, 2.166, 12.956], [9.802, 8.828, 24.327], [2.798, 2.331, 22.758], [8.047, 4.735, 24.753], [8.051, 0.921, 23.238], [9.796, 2.333, 22.755], [4.549, 0.921, 23.241], [3.361, 1.977, 13.951], [4.263, 8.21, 17.229], [2.799, 7.579, 22.741], [1.05, 9.973, 24.759], [10.271, 6.198, 18.426], [8.053, 9.977, 24.759], [9.8, 5.051, 22.939], [6.301, 8.83, 24.331], [6.299, 10.306, 22.949], [1.052, 6.166, 23.221], [6.51, 1.221, 18.941], [4.506, 3.454, 19.826], [4.547, 9.976, 24.764], [2.989, 0.973, 18.706], [9.805, 7.579, 22.739], [2.801, 3.584, 24.34], [6.3, 3.587, 24.335], [8.048, 2.291, 24.71], [9.881, 2.36, 20.63], [9.798, 3.585, 24.337], [9.802, 10.305, 22.943], [4.608, 6.469, 21.138], [7.688, 2.498, 17.561], [8.238, 5.464, 18.971], [4.552, 2.289, 24.715], [7.852, 8.617, 15.622], [6.341, 7.761, 16.799], [1.05, 0.92, 23.237], [8.063, 10.327, 19.075], [0.967, 1.045, 21.022], [1.05, 7.53, 24.697], [1.008, 5.007, 19.497], [1.05, 4.729, 24.755], [1.705, 9.708, 14.872], [5.139, 8.327, 14.897], [0.294, 1.832, 16.635], [6.3, 5.052, 22.933], [8.053, 7.537, 24.692], [6.295, 2.332, 22.754], [2.802, 5.049, 22.941], [2.815, 7.339, 20.579], [8.051, 6.17, 23.219], [7.904, 0.511, 16.957], [4.552, 4.733, 24.755], [4.22, 8.867, 20.039], [2.8, 8.828, 24.329], [2.937, 5.774, 19.242], [3.165, 9.455, 18.306], [1.046, 2.286, 24.712], [4.62, 1.163, 21.128], [1.147, 6.276, 21.066], [8.812, 4.152, 17.163], [6.302, 7.582, 22.74], [7.702, 9.268, 20.705], [1.826, 8.367, 19.115], [1.809, 3.202, 18.434], [6.05, 6.248, 18.739], [7.899, 2.523, 15.329], [4.554, 7.536, 24.692], [0.22, 3.199, 14.173], [6.217, 2.337, 20.531], [2.8, 10.304, 22.945], [7.844, 6.361, 20.759], [8.068, 6.742, 17.315], [4.551, 6.168, 23.22], [3.548, 6.886, 15.662], [4.551, 4.795, 17.988], [6.273, 0.164, 14.371], [10.12, 6.289, 15.325], [10.242, 9.698, 15.121], [4.52, 3.579, 14.476], [3.745, 0.07, 14.415], [7.072, 3.746, 19.196], [1.234, 3.564, 20.929], [1.79, 7.995, 15.96], [6.186, 3.532, 14.848], [8.047, 1.467, 21.126], [2.121, 10.462, 16.727], [9.205, 1.618, 18.878], [5.321, 6.049, 16.321], [6.224, 7.846, 20.447], [8.791, 4.475, 12.844], [6.667, 8.934, 18.386], [5.894, 3.252, 16.719], [3.498, 6.384, 13.745], [2.775, 2.18, 20.438], [2.757, 2.383, 15.87], [9.588, 4.216, 19.915], [9.169, 4.448, 15.005], [9.556, 9.164, 18.178], [10.016, 7.749, 16.86], [8.276, 0.056, 15.001], [1.81, 1.817, 17.166], [6.96, 4.995, 14.808]]}, "structure_after_r2SCAN": {"cell_angstrom": [10.5, 10.5, 30.0], "elements": "O O Si O Si O Si O O O O Si O Si O O Si O O O O O O Si O O O O Si O O O Si Si Si O O Si O O Si O Si O O Si Si O O Si O Si Si O Si Si O O O O O O O O O O O Si O O Si Si Hf O O Hf O Hf Hf O O O O O O Hf O Hf O O O O O Hf Hf O Hf Hf O O Hf Hf O O Hf Hf Hf O O Hf O Hf O O O O O O Hf Hf O O O Hf O Hf O O O O O O O O O O O O Hf O O O Hf Hf Pa O O O O O O O O V O O O O Pa O O O O Pa O O Pa O Pa Pa V O", "tags": "1110001100010010101011111100111101111010010011000101000010111001101101012222221122122222112122221221112112112121112222121212112111211111211211211111111111111111111111111111", "positions_angstrom": [[6.43, 3.006, 10.505], [7.326, 5.328, 10.458], [0.464, 6.815, 11.026], [10.055, 2.446, 9.032], [4.059, 4.326, 6.082], [10.076, 6.903, 7.874], [2.696, 7.331, 12.619], [6.832, 0.914, 11.616], [9.13, 8.247, 5.995], [6.52, 6.773, 7.837], [8.006, 0.011, 5.927], [4.516, 8.938, 10.905], [5.602, 4.932, 6.016], [1.937, 6.441, 5.774], [1.352, 7.245, 9.763], [5.473, 0.71, 6.664], [8.456, 5.492, 11.603], [7.048, 4.171, 8.069], [3.46, 7.779, 11.259], [9.766, 10.467, 7.78], [9.07, 0.435, 10.27], [5.547, 8.194, 9.916], [3.937, 10.282, 10.135], [3.272, 1.129, 9.55], [4.825, 4.887, 9.642], [10.196, 8.185, 11.428], [3.003, 5.303, 5.236], [2.064, 6.485, 7.399], [8.352, 0.492, 11.688], [6.586, 2.91, 13.216], [1.919, 3.929, 9.533], [2.927, 5.417, 16.665], [3.913, 1.186, 6.508], [8.586, 8.184, 11.437], [6.382, 4.338, 9.617], [5.109, 9.395, 12.35], [1.473, 6.351, 12.173], [9.46, 9.825, 6.29], [8.058, 6.928, 12.283], [7.665, 1.368, 8.122], [1.809, 9.397, 6.031], [8.086, 8.053, 9.887], [6.841, 5.403, 7.013], [6.835, 9.361, 8.04], [8.235, 9.504, 12.314], [0.894, 2.707, 9.982], [6.793, 7.977, 8.896], [0.389, 10.054, 5.506], [3.007, 0.001, 5.799], [5.072, 9.729, 13.932], [3.948, 2.685, 5.79], [3.538, 3.995, 9.108], [1.074, 7.456, 8.234], [0.328, 6.162, 5.469], [9.141, 1.09, 8.796], [9.542, 6.713, 6.347], [1.455, 1.263, 13.344], [3.537, 4.511, 7.563], [4.045, 2.556, 9.704], [4.419, 1.977, 12.205], [9.856, 5.674, 10.76], [3.166, 1.264, 7.954], [1.465, 8.93, 7.594], [0.406, 2.952, 11.513], [2.148, 8.706, 13.266], [2.218, 7.992, 5.269], [9.288, 1.286, 12.799], [5.978, 2.266, 11.871], [8.254, 5.712, 6.234], [1.75, 1.318, 10.077], [6.946, 0.243, 7.17], [0.173, 2.216, 12.929], [9.682, 9.046, 24.274], [2.678, 2.548, 22.706], [7.927, 4.952, 24.701], [7.93, 1.138, 23.186], [9.676, 2.551, 22.703], [4.429, 1.138, 23.189], [3.299, 2.066, 13.862], [4.18, 8.294, 17.2], [2.678, 7.796, 22.689], [0.93, 10.19, 24.706], [10.192, 6.376, 18.344], [7.933, 10.195, 24.707], [9.68, 5.269, 22.886], [6.18, 9.047, 24.278], [6.178, 10.523, 22.897], [0.931, 6.384, 23.169], [6.407, 1.403, 18.914], [4.412, 3.632, 19.78], [4.426, 10.194, 24.712], [2.73, 1.057, 18.702], [9.685, 7.797, 22.686], [2.68, 3.802, 24.287], [6.179, 3.805, 24.282], [7.927, 2.509, 24.658], [9.768, 2.555, 20.595], [9.678, 3.803, 24.285], [9.681, 10.523, 22.89], [4.492, 6.698, 21.095], [7.577, 2.651, 17.539], [8.145, 5.632, 18.92], [4.431, 2.507, 24.662], [7.827, 8.819, 15.648], [6.264, 7.911, 16.778], [0.93, 1.137, 23.185], [7.977, 10.489, 19.036], [0.845, 1.254, 20.967], [0.929, 7.748, 24.645], [0.931, 5.206, 19.434], [0.93, 4.946, 24.702], [1.663, 9.826, 14.8], [5.118, 8.451, 14.898], [0.317, 1.914, 16.717], [6.18, 5.27, 22.881], [7.932, 7.754, 24.64], [6.175, 2.549, 22.702], [2.681, 5.267, 22.888], [2.702, 7.539, 20.535], [7.93, 6.387, 23.167], [7.751, 0.664, 16.943], [4.431, 4.951, 24.703], [4.096, 9.047, 19.963], [2.679, 9.045, 24.277], [2.864, 5.957, 19.204], [3.061, 9.568, 18.226], [0.925, 2.504, 24.659], [4.5, 1.385, 21.069], [1.036, 6.468, 20.987], [8.697, 4.319, 17.114], [6.182, 7.8, 22.688], [7.586, 9.461, 20.672], [1.701, 8.502, 19.009], [1.914, 3.409, 18.369], [5.939, 6.46, 18.702], [7.884, 2.639, 15.336], [4.433, 7.753, 24.64], [0.083, 3.216, 14.168], [6.103, 2.536, 20.492], [2.679, 10.521, 22.893], [7.727, 6.557, 20.684], [7.99, 6.908, 17.273], [4.43, 6.386, 23.168], [3.482, 7.008, 15.627], [4.473, 4.98, 17.985], [6.297, 0.234, 14.291], [9.983, 6.384, 15.292], [10.206, 9.848, 15.111], [4.458, 3.701, 14.325], [3.739, 0.174, 14.309], [6.928, 3.952, 19.109], [1.124, 3.748, 20.836], [1.723, 8.127, 15.893], [6.079, 3.606, 14.815], [7.933, 1.685, 21.074], [2.222, 10.607, 16.584], [9.087, 1.802, 18.831], [5.258, 6.165, 16.301], [6.113, 8.034, 20.398], [8.705, 4.491, 12.812], [6.555, 9.107, 18.368], [5.774, 3.344, 16.632], [3.503, 6.501, 13.715], [2.665, 2.367, 20.389], [2.734, 2.512, 15.771], [9.494, 4.398, 19.824], [9.084, 4.542, 14.985], [9.439, 9.341, 18.098], [9.932, 7.895, 16.812], [8.254, 0.24, 15.028], [1.861, 1.955, 17.14], [6.888, 5.05, 14.739]]}, "run_times": ["melt and quench of 2 cells with the learned potential PET-MAD, 64 runs (172 atoms): 1,989 to 6,439 s each on 4 vCPUs (AMD EPYC, Intel Xeon).", "r²SCAN relaxation, 128 runs (172 atoms): 423 to 2,079 s each on 16 vCPUs (AMD EPYC, Intel Xeon).", "HSE06 single point, 4 runs (172 atoms): 623 to 1,666 s each on 16 vCPUs (AMD EPYC, Intel Xeon)."]}